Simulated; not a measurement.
{"formula": "Rh2Au3Zn4", "space_group": "P-3m1", "property": "optical response and colour of a metal", "method": {"name": "r²SCAN", "program": "dft", "known_error": "In our tests on 21 metals, its reflectance near 633 nm missed the measured one by 4 percentage points in the median, but by 19 to 28 in copper, TiN and AuAl₂, and in an earlier test by 38 in VN."}, "notes": ["The spectrum is that of independent particles, without local fields or spin–orbit coupling. The free electrons' damping isn't calculated, but taken as 0.1 eV. The transitions between bands are smeared by 0.1 eV, and their lifetimes, which would smooth peaks and dips, are left out.", "A reflectance is a flat surface's at normal incidence, and the colour is that of its mirror reflection in daylight. They and ε are means over polarisations. The film is free-standing and has that mean ε, and the sunlight is AM1.5G. The sphere is far smaller than the wavelength, and a value for a range is a mean over photon energy.", "r²SCAN puts the filled d bands of Au too high, so any transitions from them begin too low, in a true metal by some tenths of an eV.", "The lowest plasmon is taken as the first energy at which ε₁ rises through zero with an ε₂ under 2, or under 5 if that zero is sharp."], "values": {"unscreened_plasma_energy_of_free_electrons_eV": 5.75, "least_unscreened_plasma_energy_over_polarisations_eV": 4.29, "polarisation_of_plasmon_and_onset": "across c", "lowest_plasmon_eV": null, "interband_onset_eV": null, "reflectance_percent": {"450 nm": 43, "550 nm": 51, "633 nm": 61, "650 nm": 62}, "permittivity_at_633_nm": {"ε1": -7.3, "ε2": 13}, "interband_ε2": {"0.5 eV": 31, "0.75 eV": 49, "1 eV": 25, "1.25 eV": 27, "1.5 eV": 23, "2 eV": 13, "3 eV": 11, "5 eV": 7.6}, "plasmonic_quality_−ε1/ε2_at_633_nm": 0.54, "colour_CIELAB": {"L*": 77, "a*": 4, "b*": 9, "C*": 10}, "sunlight_absorbed_by_an_opaque_piece_percent": 38, "daylight_through_a_10_nm_film_percent": 36, "width_of_hyperbolic_range_eV": 0.0, "absorption_of_a_small_sphere_in_water_um2_per_um3": {"400 to 700 nm": 22, "700 to 1350 nm": 5.1}, "mean_interband_ε2_from_800_to_2500_nm": 32}, "structure": {"cell": {"a": 4.304, "c": 8.268}, "sites": [["Rh", "2d", "1/3", "2/3", 0.2064], ["Au", "1a", 0, 0, 0], ["Au", "2d", "1/3", "2/3", 0.5783], ["Zn", "2c", 0, 0, 0.3233], ["Zn", "2d", "1/3", "2/3", 0.891]], "relaxed_in": "r²SCAN", "starting_structure": "a calculated one from the Alexandria database"}, "ground_state": {"method": "r²SCAN", "program": "dft", "energy_above_hull_meV_per_atom": 59, "magnetic_order": "none"}, "notes_on_the_results": {"notes": ["The free electrons' plasma energy is 5.75 eV (6.4 across c and 4.3 along c). The plasmon is given for light polarised across c, where the crystal conducts best. That polarisation's ε₁ first rises through zero at 2.89 eV, but with an ε₂ of 9.8 that is too damped to count as a plasmon. That polarisation has no plasmon up to 24 eV.", "Up to 8 eV, the mean ε₂ of the transitions between bands has a local peak of 57 at 0.7 eV. For light polarised across c, the ε₂ of the transitions between bands is already over 1 at 0.3 eV, the lowest energy that is looked at, so no onset is given.", "At 633 nm, depending on the polarisation, it reflects 62% across c and 58% along c, a contrast of 3 points by the unrounded values.", "The absorption of a small sphere of it in water has no strong, clear peak between 0.5 and 5 eV, but rises to 58 μm² per μm³ by 5 eV. The sphere's plasmon needs ε₁ near −3.5 and a small ε₂.", "From 3.02 eV to 4.02 eV, ε₁ is negative for one polarisation and positive for another, and that is the widest of several such stretches. But to count as hyperbolic it has to be larger in size than ε₂ in both, and no such range is 0.05 eV wide. Within that stretch it comes nearest at 3.24 eV, where ε is −1.1 + 10i across c and 1.4 + 11i along c."]}, "run_times": {"this_property": ["r²SCAN single point with independent-particle optics (9 atoms, 576 k-points, 122 bands, k·p interpolation between the k-points): 2.8 min on 4 vCPUs (Intel Xeon)."]}}